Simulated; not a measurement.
{"formula": "Tl3La3NpS8", "space_group": "R-3m", "property": "Mössbauer parameters", "of": {"nucleus": "237Np"}, "method": {"name": "r²SCAN+rVV10", "program": "dft", "known_error": "In our tests its isomer shifts missed 6 measured ones by 6 mm/s on average, of a range of 92."}, "notes": ["The parameters are for atoms at rest. They are calculated with harder PAW data than usual. Velocities are for the γ ray of 59.54 keV. The coupling is eQVzz, for the ground level's tabulated quadrupole moment Q of +3886 mb (Stone, IAEA, INDC(NDS)-0833, 2021).", "The isomer shift is against NpAl₂, from the density at the nucleus by a straight line that is fitted to the measured shifts of 6 sites. So few sites, of which only one is in a metal, make the known error itself unsure. The one of Np(VI) was missed by 16 mm/s when it was left out of the fit. We haven't compared this nucleus's calculated couplings with measured ones.", "Spin–orbit coupling is left out, which can move the gradients at and beside Tl and Np. In our tests it moved some heavy elements' by next to nothing, and Bi's in Bi₂Se₃ by over half.", "The gradients are those of the magnetic state, whose order, uneven filling of the orbitals or slight distortion can give a site a gradient or an asymmetry that the structure's symmetry forbids.", "The remaining notes are on the crystal's structure and ground state.", "A partly filled 5f shell has several states in r²SCAN, and a calculation can end in one that is up to 0.1 eV per atom above the lowest, with another gap and another ranking of the magnetic orders.", "The ground state's moments on neptunium are the spins alone, without the orbital moments that spin–orbit coupling brings. The real moments on neptunium, and their order, may be quite different, or they may vanish.", "r²SCAN puts the filled 5f levels of neptunium too high and the empty ones too low, so the real gap may be much wider than r²SCAN's.", "With spin–orbit coupling a gap in r²SCAN+rVV10 is usually too narrow, so it needn't be nearer the real one than the gap without.", "r²SCAN+rVV10 can choose the wrong magnetic order, or give one to a crystal that really has none."], "caution": "The crystal's structure or ground state is in some doubt; see the notes after the results.", "structure": {"cell": {"a": 8.42, "c": 22.11}, "sites": [["Tl", "9d", 0.5, 0, 0.5], ["La", "9e", 0.5, 0, 0], ["Np", "3a", 0, 0, 0], ["S", "6c", 0, 0, 0.2641], ["S", "18h", 0.1568, 0.8432, 0.0662]], "relaxed_in": "r²SCAN+rVV10", "starting_structure": "a calculated one from the Alexandria database"}, "values": {"sites": {"Np": {"isomer_shift_mm_per_s": -3, "quadrupole_coupling_mm_per_s": null}}}, "ground_state": {"method": "r²SCAN+rVV10", "program": "dft", "energy_above_hull_meV_per_atom": 64, "magnetic_order": "antiferromagnetic", "kind_of_order_is_decided_in_this_method": false}, "notes_on_the_results": {"notes": ["At Np the calculation gives a quadrupole coupling eQVzz of +27.85 mm/s, from Vzz = +14.2 along c and η = 0.01, with Vzz in 10²¹ V/m².", "No quadrupole coupling is given as a value, since the f shell may be partly filled, and this calculation can't be relied on for which of its orbitals are filled.", "No hyperfine field is given, since at Np it usually comes mostly from the 5f electrons' orbital moment, which needs spin–orbit coupling.", "The remaining notes are on the crystal's structure and ground state.", "The magnetic order is undecided, since the lowest states are too close to rank with confidence.", "The ground state's band edges weren't searched for again with spin–orbit coupling, so its gap with that may be too wide."]}, "run_times": {"this_property": ["r²SCAN+rVV10 single point with electric field gradients (30 atoms, 64 k-points, spin-polarised, 800 eV cutoff): 14 min on 32 vCPUs (Intel Xeon)."]}}